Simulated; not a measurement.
{"step": "Si–H → H in one of that atom's back bonds, in a cell of charge −1", "site": "a dangling bond on Si, backed by two Si and one O", "place": "0.7 Å into the Si₀.₇₅Ge₀.₂₅ from interface 2, strained Si₀.₇₅Ge₀.₂₅(001) under SiO₂", "stack": "SiO₂ on strained Si₀.₇₅Ge₀.₂₅(001)", "series": ["H that leaves one passivated site, to end in a back bond (at H111, a dangling bond on Si, backed by two Si and one O) in a stack of SiO₂ on strained Si₀.₇₅Ge₀.₂₅(001), by the charge", "the step X–H → H in one of that atom's back bonds, in a cell of charge −1 (X is the site's own atom), at the dangling bonds in a stack of SiO₂ on strained Si₀.₇₅Ge₀.₂₅(001)", "X–H → H in one of that atom's back bonds, in a cell of charge −1 (X is the site's own atom), at the dangling bond that H111 leaves in a stack of SiO₂ on Si(001) (model 3), and in stacks of the same bonding, by the channel's share of Ge"], "model": "The clean cell has 208 atoms and is 10.9 × 10.9 Å in the plane. It repeats 18 Å of Si₀.₇₅Ge₀.₂₅ and 12 Å of amorphous SiO₂, with no vacuum. In the plane the Si₀.₇₅Ge₀.₂₅ has r²SCAN's lattice constant of Si (a = 5.444 Å). The alloy is ordered, but its atoms that bond to the film's anions are all Si, and so are those that bear H. Its band edges are those of a 16-atom cell of another order, which in r²SCAN lay within 0.06 eV (about 10% of the gap) of the mean of six random 64-atom ones. The film is one small, fully bonded network of about 2.2 g/cm³, which stands in for the glass. The channel's atoms with one, two and three bonds to O number 2, 5 and 2 at interface 1, and 2, 5 and 0 at interface 2. The cell has the bonds of a model of SiO₂ on Si(001). That is one of 48 networks that were annealed by switching bonds under a model of springs, with six H atoms on chosen sorts of site. The learned potential PET-MAD relaxed the lowest, and r²SCAN chose among eight for a low energy, a clean gap, a small field in the channel and a usual density. The cell was aged until 47 anneals and pushes with PET-MAD proposed nothing that r²SCAN put 0.01 eV lower. r²SCAN then relaxed its atoms and its period. A real interface has many local structures, and this is only one. The disorder of so small a cell leaves a built-in field of about 0.5 V/nm in the film, in HSE06, which shifts its levels with depth. The alloy's order has two planes of pure Si and two of half Ge in turn, which a trend with depth will follow. The three planes beside interface 2 have no Ge.", "method": "Plane-wave PAW DFT in our DFT code, with waves that fade out about a cutoff of 510 eV and end at 561, the one k-point (¼, ¼, ¼) and 0.01 eV of Gaussian smearing. A model of springs sketched routes for this step, with its possible partners and the sides from which they meet. A learned potential followed those, and proposed 2 routes. The meta-GGA r²SCAN took a single point at each one's top, and relaxed the ends of each, with all atoms free in a fixed lattice. It ran a climbing-image nudged elastic band of five inner images on 2 of them, and the one with about the lowest top is given, with a preference for the named bonds and for low ends. The values in the screened hybrid HSE06 and the double range-separated hybrid HISS are single points on r²SCAN's structures. A charge's periodic images are removed by this study's own solution of Komsa and Pasquarello's model for layered dielectrics. A band edge is the bulk's in the same functional, lined up by the potential in its layer. Every functional's start, top and end were solved with a search for lower electronic states. This is one step at one site of one model, and another mechanism can be lower. The energies have no vibrations, tunnelling or temperature.", "known_errors": "Against 10 measured activation energies of H₂'s reaction with dangling bonds and of the H's loss, with zero-point terms, HSE06 was 0.35 eV off on average (16% of their size). That missed our marks, but beat predicting no change between like cases. The others' mean misses were: HISS 0.36 eV (17%), r²SCAN 0.39 eV (18%). At the Si and Ge of a channel, its barriers counted from H₂ in the gas were on average 0.33 eV too low (21%), and its energies to free an H atom 0.48 eV too high (18%). Some of the measured barriers count from H₂ dissolved in the oxide, which could move that first error by 0.1 eV (6%) either way. Those are all in Si, SiGe, SiC or SiO₂, and no other material's, passivant's or step's energy was checked. In 162 cases drawn at random, a wider search from another seed found a top over 0.1 eV lower in r²SCAN for 11, by up to 1.05 eV (65% of its barrier). In 124 cases, VASP's r²SCAN barrier on the same structures differed by 0.01 eV on average (0.9%).", "notes": ["The hybrids' values are single points on r²SCAN's path.", "In HSE06, HISS and r²SCAN throughout the step a carrier stays in the stack's own bands, or on atoms further from the site, so the reacting atoms have another charge than the cell's, and the energies have no correction."], "conventions": "The reaction energy is the end's less the start's. Each is this route's own local minimum, with the reactants or the products side by side, and their lowest form can lie well under it. Atoms keep their numbers in the clean stack, but for added ones and the site's own H, which follow those, and z runs across the layers. Each near atom is given in one periodic image, so a bond may cross the cell's edge. An IAO charge is an atom's charge in our DFT code's intrinsic atomic orbitals. This thin cell's gap is wider than the bulk's, so it can hold a carrier on atoms that it would leave in a thick layer.", "bonds_in_r²SCAN": {"broken": ["Si1–Si10"], "formed": ["Si10–H209"]}, "barrier_eV": {"HSE06": 1.94, "HISS": 2.16, "r²SCAN": 1.85}, "reverse_barrier_eV": {"HSE06": 0.06, "HISS": 0.1, "r²SCAN": 0.05}, "reaction_energy_eV": {"HSE06": 1.88, "HISS": 2.06, "r²SCAN": 1.8}, "agreement_of_the_functionals": {"spread_of_the_barrier": "0.31 eV, or 16% of HSE06's barrier", "all_give_the_reaction_energy_one_sign": true}, "paths": {"r²SCAN": {"distance_along_it_angstrom": [0.0, 0.42, 0.89, 1.42, 1.85, 2.36, 2.83], "uncorrected_energy_eV": [0.0, 0.03, 0.16, 0.5, 1.29, 1.85, 1.8], "lengths_angstrom": {"Si1–Si10": [2.35, 2.33, 2.32, 2.3, 2.46, 2.82, 3.08], "Si10–H209": [3.3, 3.19, 2.99, 2.58, 2.19, 1.85, 1.64]}}}, "hydrogen's_vibrations_in_r²SCAN": {"moving_atoms_with_all_others_held": ["H209"], "harmonic_modes_per_cm": {"start": [653, 781, 2304], "top": [372, 756, 1867], "end": [675, 891, 1590]}, "note": "The top's unstable mode needs atoms that are held here, so it isn't among these, and the top's zero-point term keeps a mode too many.", "zero_point_energy_to_add_eV": {"barrier": {"H": -0.046, "D": -0.033}, "reverse_barrier": {"H": -0.01, "D": -0.007}, "reaction_energy": {"H": -0.036, "D": -0.026}}}, "rates": {"about": "Estimates as (kT/h) exp(−barrier/kT), with any zero-point term above, and with no entropy or tunnelling. They are for atoms that already lie as at that end, so the supply of a reactant isn't in them. A barrier under 0.15 eV has none, nor has a path with no top between its ends, or an end that is held or that lies over a dip. The isotope ratio is from the harmonic partition functions of the modes above. An error of 0.1 eV is a factor of 18 at 125 °C, and of 6 at 400 °C.", "forward at 125 °C": {"log10_per_second": {"HSE06": -11.1, "HISS": -13.8, "r²SCAN": -9.9}, "spread_in_decades": 3.9, "rate_over_that_with_D_for_every_moving_H": 1.4}, "forward at 400 °C": {"log10_per_second": {"HSE06": -1.0, "HISS": -2.7, "r²SCAN": -0.4}, "spread_in_decades": 2.3, "rate_over_that_with_D_for_every_moving_H": 1.2}}, "electrons_in_HSE06": {"gap of Si₀.₇₅Ge₀.₂₅, eV": 0.91, "start": {"iao_charges": {"H209": -0.12, "Si1": 0.68, "Si10": -0.15}, "hirshfeld_spins": {"Si32": 0.02, "Si8": 0.02, "Si38": 0.02, "Ge39": 0.02}}, "top": {"iao_charges": {"H209": -0.06, "Si1": 0.47, "Si10": -0.01}, "hirshfeld_spins": {"Si32": 0.02, "Si8": 0.02, "Si38": 0.02, "Si1": 0.01}}, "end": {"iao_charges": {"H209": -0.11, "Si1": 0.46, "Si10": 0.06}, "hirshfeld_spins": {"Si1": 0.03, "Si28": 0.02, "Si10": 0.02, "Si8": 0.02}}}, "ends_in_r²SCAN": {"start": [{"atom": "H209", "bonds_angstrom": {"Si1": 1.465}}, {"atom": "Si1", "bonds_angstrom": {"H209": 1.465, "O154": 1.645, "Si9": 2.329, "Si10": 2.346}, "bond_angles_degrees": [103.8, 105.3, 105.5, 108.5, 116.2, 118.1]}, {"atom": "Si10", "bonds_angstrom": {"Si1": 2.346, "Si4": 2.367, "Si19": 2.369, "Si18": 2.371}, "bond_angles_degrees": [101.6, 104.1, 109.9, 111.5, 112.3, 116.2]}], "end": [{"atom": "H209", "bonds_angstrom": {"Si1": 1.642, "Si10": 1.643}, "bond_angles_degrees": [139.2]}, {"atom": "Si1", "bonds_angstrom": {"H209": 1.642, "O154": 1.672, "Si9": 2.405}, "bond_angles_degrees": [96.7, 101.0, 105.8]}, {"atom": "Si10", "bonds_angstrom": {"H209": 1.643, "Si19": 2.352, "Si18": 2.353, "Si4": 2.36}, "bond_angles_degrees": [92.9, 101.0, 103.9, 113.6, 119.0, 126.0]}]}, "near_atoms_in_r²SCAN_angstrom": {"start": {"H209": [-0.85, 1.2, -0.76], "Si1": [-1.37, 0.24, 0.21], "Si10": [0.17, -1.01, 1.47], "O187": [1.23, 1.9, -0.92], "O154": [-2.22, -0.86, -0.67], "Si4": [1.27, -2.62, 0.13], "O161": [1.9, -1.91, -1.22], "Si18": [1.55, 0.36, 2.82], "Si133": [1.37, 1.6, -2.5], "Si9": [-2.62, 1.56, 1.67], "O202": [2.17, 0.23, -2.79], "O178": [-0.08, 1.4, -3.18], "Si2": [1.74, 3.07, 0.14], "O205": [0.15, -3.73, -0.37], "Si19": [-1.19, -2.38, 2.84], "Si129": [-3.06, -1.33, -1.95], "O189": [-3.74, -0.03, -2.66], "O156": [-3.18, 3.24, -0.91], "Si142": [-1.17, 2.35, -3.9], "O207": [-1.57, 3.57, -2.94], "Si6": [-4.11, 2.73, 0.34], "Si15": [2.92, -3.73, 1.44], "Ge29": [2.84, -1.03, 4.28], "Si28": [0.21, -3.76, 4.14]}, "top, those over 0.1 Å from the start": {"H209": [0.0, 0.0, 0.0], "Si1": [-1.43, 0.5, -0.23], "O187": [1.14, 1.98, -0.92], "Si9": [-2.5, 1.51, 1.63]}, "end, those over 0.1 Å from the start": {"H209": [-0.14, -0.11, 0.3], "Si1": [-1.48, 0.59, -0.35], "Si10": [0.26, -1.09, 1.56], "Si9": [-2.52, 1.51, 1.61], "O178": [-0.04, 1.41, -3.27]}}, "other_routes_in_r²SCAN": ["Its top lies 0.00 eV over the given one's."], "run_times": ["r²SCAN relaxation in our DFT code (208 atoms): 37 s on 16 vCPUs (AMD EPYC).", "r²SCAN single point with a search for lower states in our DFT code, 4 runs (208 atoms): 97 to 312 s each on 16 vCPUs (AMD EPYC, Intel Xeon).", "sketches of the reaction's routes from a model of springs: 3 s on 2 vCPUs (AMD EPYC).", "searches for saddles and their ends with a learned potential, and not DFT (208 atoms): 17 s on one shared H100.", "r²SCAN single point in our DFT code, 2 runs (208 atoms): 113 to 122 s each on 16 vCPUs (Intel Xeon).", "r²SCAN relaxation of a reaction's end in our DFT code, 4 runs (208 atoms): 170 to 270 s each on 16 vCPUs (AMD EPYC 9755, Intel Xeon).", "r²SCAN elastic band in our DFT code, 2 runs (208 atoms): 1,267 to 1,619 s each on 16 vCPUs (AMD EPYC, Intel Xeon).", "HSE06 single point with a search for lower states in our DFT code, 4 runs (208 atoms): 415 to 797 s each on 32 vCPUs (AMD EPYC, AMD EPYC 9755, Intel Xeon).", "HISS single point with a search for lower states in our DFT code, 4 runs (208 atoms): 423 to 730 s each on 32 vCPUs (AMD EPYC, Intel Xeon).", "r²SCAN displacements of hydrogen in our DFT code, 3 runs (208 atoms): 423 to 2,698 s each on 16 vCPUs (Intel Xeon)."]}